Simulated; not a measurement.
{"title": "A matched pair for the selective deposition of Mo: Mo(CO)₆, with no inhibitor, on Mo(110) and on GaN", "precursor": "Mo(CO)₆ [hexacarbonylmolybdenum]", "co-reactant": "H₂ [hydrogen]", "series": ["Selective deposition: each precursor, with no inhibitor, on two surfaces. The first is bare Mo(110), and the second is GaN(0001), with OH on three in four of the top Ga atoms and H₂O on the rest", "Selective deposition: Mo(CO)₆ [hexacarbonylmolybdenum], with no inhibitor, on two surfaces. The first is bare Mo(110), and the second is each member in turn"], "method": "Plane-wave PAW DFT, on periodic slabs. Learned potentials quenched any glass and proposed the poses and paths, and r²SCAN+rVV10 refined the lowest, so it gives the structures, bond lengths and charges. The other functionals' energies are single points on those structures, with hybrids only where the slab has a gap. A lower pose or path may exist, and only a few sorts of first reaction were searched.", "known_errors": "Such calculations failed our test of whether they predict a measured selectivity. A kinetic rule, which we fixed beforehand, turned their energies into a call of growth on one surface, on the other, or with no selectivity. It was right for 22 of 50 published cases (44%), where always saying “no selectivity” is right for 25. Of the 25 selective cases it got 6 and had 3 backwards, and it called 9 of the other 25 selective. Where all the functionals agreed it was right for 19 of 38. On 24 further cases it got 11, as does that same guess. This tests the slabs, the energies and that rule together, and says nothing of any one energy's accuracy. The simpler comparisons of rates that are given here weren't tested themselves, and neither they nor the methods' agreement should be read as a forecast of whether or where a film grows. Each surface is one small, ideal patch, which is taken to stay as it is. A rate is that of the most reactive site that was found, however scarce, so a face with few such sites can seem as reactive as one with many. Steps, grain boundaries, dirt, later reactions, the precursor's decomposition in the gas and the growth of nuclei are left out, so a ratio of first steps' rates isn't a film's selectivity. This method's transition states missed our check against measurements: r²SCAN+rVV10 put 18 of 19, mostly of small molecules on silicon and metals, lower against the gas than experiments do, and was off by 0.38 eV on average (76% of their mean size, or 3.7 decades in a rate at 250 °C), and rev-vdW-DF2 by 0.30 eV (59%). A second check judged r²SCAN+rVV10's mean errors by pass marks that we fixed beforehand. Its measurements are mostly of small molecules, and its desorptions mostly of weakly bound ones, near 200 K. The 55 free-energy barriers to desorption from metals were 22% off, mostly too high, which passes, but is no better than guessing one value for all (rev-vdW-DF2 was 30% off, mostly too low, and misses). Without Au and Ag r²SCAN+rVV10's error is 32%, which would miss. The 31 on bare oxides and graphite were 18% off, which passes (rev-vdW-DF2 was 29% off, and misses). The 20 prefactors of desorption were 1.5 decades off, mostly too high, which only just passes, but is no better than guessing one value for all. The 16 free-energy barriers to a first reaction on metals were 26% off, mostly too low, which misses (rev-vdW-DF2 was 26% off, mostly too low, and misses). The 14 free-energy barriers to a layer's decomposition on metals were 51% off, mostly too high, which misses, and is no better than guessing one value for all (rev-vdW-DF2 was 50% off, and misses). The worst was four times too high, in a perfect layer that left its fragments no free site, and 3 more layers gave no value. The 10 chances that a precursor reacts at a collision were 4.2 decades off, too high in 8, which misses, and is no better than guessing one value for all (rev-vdW-DF2 was 4.0 decades off, too high in 8, and misses). About half of those references are our estimates from the dose that saturates a face, whereas the calculation is for its best site. The 12 chances that H₂ or CH₄ reacts at a collision with a metal were 1.6 decades off, too high in 12, which passes (rev-vdW-DF2 was 1.0 decades off, too high in 10, and passes). The 43 full layers' densities were 27% off, which misses. On metals the outcome was right for 42 of 43 molecules that react on heating, and 18 of 27 that leave whole, which misses. Another 5 of its slowest cases hadn't ended. No rate was checked for a precursor of Mo, Ru or Hf, on a native oxide, or for any precursor on a layer. The GaN slab isn't in its lowest form. The values here count from the slab as it was prepared, unless they say otherwise.", "definitions": "Energies are electronic ones, in eV, with no zero-point term. A binding energy, a top and a reaction energy count from the surface and the molecule apart, and are negative where they lie lower. A reaction's top is its highest saddle, or what stands in for one, and its products may lie higher still. Its barrier is that top above the whole molecule's bound state, as it's given. No barrier was searched between that state and the gas or a path's start, so the desorption barrier is taken as the binding's size. A reaction's values are those of the site where its path was followed, and its product may lie lower at another. A table of the fastest reaction's rates takes each method's own fastest at each temperature. A star marks what is bound to the surface, and ·H a molecule or ligand that has taken up a hydrogen.", "rates": {"about": "Rates are by transition-state theory, from each named method's energies on r²SCAN+rVV10's structures, with a value for each temperature. The spread is the range of the methods' logarithms. rev-vdW-DF2 and optB88-vdW are close kin, so their agreement shows little. Gases are ideal, with their translation, rigid rotation, symmetry number and spin. Calculated vibrations are r²SCAN+rVV10's harmonic ones, of the whole molecule and of the surface's light atoms that it engages. A small imaginary one counts as real, and any under 50 cm⁻¹ is raised to that. Every site is taken to cover 0.2 nm², to match the calculated one, to ignore its neighbours and to trap each molecule that strikes it while it's empty. Desorption follows from that by detailed balance. “At once” marks a constant over kT/h, about 10¹³ s⁻¹, where this theory fails and no spread is given. A reaction's rate is how fast an unreacted site is converted for good, if that were its only reaction. A product can fall back until its by-product leaves, or until a further step uses it up, which is assumed to take a second. Only the time that a site spends unreacted is counted, so a rate can exceed that step's. An H atom that splits off an arriving molecule on a metal is assumed not to return. The rate includes the wait for a molecule, so it can't exceed the collisions, and methods that all reach that limit may still differ on the barrier. Tunnelling, other conformers and a weakly bound molecule's free gliding are left out, so the spread isn't the whole error. These are single steps on an ideal face, and not rates of growth.", "celsius": [150, 250, 350], "pressures_Pa": {"precursor": 10, "co-reactant": 100}}, "surfaces": {"Mo(110)": {"is": "bare Mo(110)", "work_function_eV": {"r²SCAN+rVV10": 4.74}}, "GaN": {"is": "GaN(0001), with OH on three in four of the top Ga atoms and H₂O on the rest", "note": "The slab is undoped, so the field of the crystal's spontaneous polarisation isn't screened by carriers.", "slab's_band_edges_from_the_vacuum_eV": {"r²SCAN+rVV10": {"highest_filled": -6.6, "lowest_empty": -3.56}, "HSE06-D3(BJ)": {"highest_filled": -7.2, "lowest_empty": -3.44}}}}, "precursor_on_the_clean_surfaces": {"Mo(110)": {"cell": "1.12 nm², 64 atoms before the gas, 3×3 k-points and 540 eV", "doubts": ["Some of these results are doubtful; see the notes after them."], "whole_molecule": {"held_by": "9 bonds between its C and the face's Mo, 4 bonds between its Mo and the face's Mo and 5 bonds between its O and the face's Mo", "shortest_distances_Å": {"its C to the face's Mo": 2.02, "its Mo to the face's Mo": 2.69, "its O to the face's Mo": 2.12}, "its_most_stretched_bond": "Mo–C, by 22%", "bader_charge_of_the_bound_molecule_e": -3.18, "binding_energy_eV": {"r²SCAN+rVV10": -5.35, "rev-vdW-DF2": -4.77, "optB88-vdW": -4.51, "spread": "0.84 eV (16%)"}, "vibrations": "calculated", "desorption": {"log10_prefactor_per_second_at_250_C": 20.0, "log10_rate_constant_per_second": {"r²SCAN+rVV10": [-44.3, -32.0, -23.7], "rev-vdW-DF2": [-37.4, -26.4, -19.0], "optB88-vdW": [-34.3, -23.9, -16.9], "spread": [10.0, 8.1, 6.8]}}}, "fastest_reaction_by_r²SCAN+rVV10_at_250_C": {"equation": "Mo(CO)₆ → Mo(CO)₅* + CO*", "doubts": ["Some of these results are doubtful; see the notes after them."], "sort": "scission of its Mo–CO bond", "lengths_at_its_top_Å": {"Mo–C, parting": 2.7}, "bader_charge_of_the_gas's_atoms_at_its_end_e": -3.06, "barrier_eV": {"r²SCAN+rVV10": 0.04, "rev-vdW-DF2": 0.15, "optB88-vdW": 0.19, "spread": "0.15 eV"}, "top_eV": {"r²SCAN+rVV10": -5.31, "rev-vdW-DF2": -4.62, "optB88-vdW": -4.32, "spread": "0.99 eV (19%)"}, "reaction_energy_eV": {"r²SCAN+rVV10": -5.92, "rev-vdW-DF2": -5.3, "optB88-vdW": -5.03, "spread": "0.89 eV (15%)"}, "vibrations": "calculated", "log10_prefactor_per_second_at_250_C": 12.5, "notes_on_the_results": {"doubts": ["One of its bonds parts where no saddle was located, so its saddle is that of another stage.", "Its reaction energy is that of a lower form of the product, to which no way was calculated."]}}, "log10_rate_of_the_fastest_reaction_per_site_per_second": {"r²SCAN+rVV10": [4.2, 4.1, 4.1], "rev-vdW-DF2": [4.2, 4.1, 4.1], "optB88-vdW": [4.2, 4.1, 4.1], "spread": [0.0, 0.0, 0.0]}, "notes_on_the_results": {"doubts": ["The bound molecule has a bond far longer than in the gas (Mo–C, by 22%), so it's only loosely called whole."]}}, "GaN": {"cell": "1.05 nm², 132 atoms before the gas, 2×2 k-points and 540 eV", "whole_molecule": {"held_by": "1 hydrogen bond between its O and the face's H", "shortest_distances_Å": {"its O to the face's H": 2.23}, "bader_charge_of_the_bound_molecule_e": -0.01, "binding_energy_eV": {"r²SCAN+rVV10": -0.44, "rev-vdW-DF2": -0.33, "optB88-vdW": -0.51, "HSE06-D3(BJ)": -0.47, "ωB97M-V": -0.43, "spread": "0.18 eV (41%)"}, "vibrations": "calculated", "desorption": {"log10_rate_constant_per_second": {"r²SCAN+rVV10": [12.7, "at once", "at once"], "rev-vdW-DF2": ["at once", "at once", "at once"], "optB88-vdW": [11.8, 12.7, "at once"], "HSE06-D3(BJ)": [12.3, "at once", "at once"], "ωB97M-V": [12.8, "at once", "at once"]}}}, "fastest_reaction_by_r²SCAN+rVV10_at_250_C": {"equation": "Mo(CO)₆ → Mo(CO)₅* + CO", "sort": "loss of its CO to the gas", "lengths_at_its_top_Å": {"Mo–C, parting": 2.98, "Mo–O, forming": 3.08}, "barrier_eV": {"r²SCAN+rVV10": 1.36, "rev-vdW-DF2": 1.44, "optB88-vdW": 1.35, "HSE06-D3(BJ)": 1.38, "ωB97M-V": 1.33, "spread": "0.11 eV (8%)"}, "top_eV": {"r²SCAN+rVV10": 0.92, "rev-vdW-DF2": 1.11, "optB88-vdW": 0.84, "HSE06-D3(BJ)": 0.91, "ωB97M-V": 0.89, "spread": "0.27 eV (29%)"}, "vibrations": "calculated", "log10_prefactor_per_second_at_250_C": 12.7}, "log10_rate_of_the_fastest_reaction_per_site_per_second": {"r²SCAN+rVV10": [-11.8, -9.6, -8.0], "rev-vdW-DF2": [-14.1, -11.4, -9.5], "optB88-vdW": [-10.8, -8.8, -7.4], "HSE06-D3(BJ)": [-11.7, -9.5, -7.9], "ωB97M-V": [-11.5, -9.3, -7.8], "spread": [3.3, 2.6, 2.1]}}}, "co_reactant_on_the_clean_surface": {"Mo(110)": {"cell": "1.12 nm², 64 atoms before the gas, 3×3 k-points and 510 eV", "whole_molecule": {"held_by": "2 bonds between its H and the face's Mo", "shortest_distances_Å": {"its H to the face's Mo": 1.88}, "its_most_stretched_bond": "H–H, by 17%", "bader_charge_of_the_bound_molecule_e": -0.17, "binding_energy_eV": {"r²SCAN+rVV10": -0.5, "rev-vdW-DF2": -0.4, "optB88-vdW": -0.35, "spread": "0.15 eV (30%)"}, "vibrations": "calculated", "desorption": {"log10_prefactor_per_second_at_250_C": 14.5, "log10_rate_constant_per_second": {"r²SCAN+rVV10": [9.2, 10.2, 10.9], "rev-vdW-DF2": [10.3, 11.1, 11.7], "optB88-vdW": [10.9, 11.6, 12.1], "spread": [1.7, 1.4, 1.2]}}}, "fastest_reaction_by_r²SCAN+rVV10_at_250_C": {"equation": "H₂ → H* + H*", "sort": "scission of its H–H bond", "lengths_at_its_top_Å": {"H–H, parting": 1.06}, "bader_charge_of_the_gas's_atoms_at_its_end_e": -0.98, "barrier_eV": {"r²SCAN+rVV10": 0.05, "rev-vdW-DF2": 0.07, "optB88-vdW": 0.08, "spread": "0.03 eV"}, "top_eV": {"r²SCAN+rVV10": -0.45, "rev-vdW-DF2": -0.34, "optB88-vdW": -0.27, "spread": "0.18 eV (40%)"}, "reaction_energy_eV": {"r²SCAN+rVV10": -1.62, "rev-vdW-DF2": -1.41, "optB88-vdW": -1.33, "spread": "0.29 eV (18%)"}, "vibrations": "calculated"}, "log10_rate_of_the_fastest_reaction_per_site_per_second": {"r²SCAN+rVV10": [6.3, 6.2, 6.2], "rev-vdW-DF2": [6.3, 6.2, 6.1], "optB88-vdW": [6.2, 6.2, 6.1], "spread": [0.1, 0.0, 0.1]}}}, "comparison": {"about": "These are calculated steps on ideal slabs, and no forecast of whether or where a film grows, even where the methods agree. A rule that we built on such steps called 22 of 50 published cases of selective deposition rightly (44%), where always saying “no selectivity” gets 25. What follows comes from the same states as the rates above. The precursor's uptake is how often an empty site gains it for at least a second. Where the bound molecule stays that long, every collision is assumed to count, less any that a calculated saddle before that state turns back. Otherwise it's the collisions times the chance of its likeliest reaction that leaves its central atom there. It has a range where a product can fall back or carry that atom off, or where the whole molecule, if it ignored its neighbours, would fill most sites but leaves within a second, as the further step that uses that state up takes a second or no time. Where r²SCAN+rVV10 has a by-product leave within that second, its calculated exit is the further step, and gives no range.", "log10_of_the_precursor's_uptake_on_Mo(110)_over_that_on_GaN": {"r²SCAN+rVV10": [16.0, 13.7, 12.1], "rev-vdW-DF2": [18.3, 15.5, 13.6], "optB88-vdW": [15.0, 12.9, 11.5], "spread": [3.3, 2.6, 2.1]}, "at_250_C": "By r²SCAN+rVV10, on Mo(110) the precursor binds by 5.4 eV and stays, and is assumed to be taken up at every collision, which is an upper limit, as any barrier on its way in is left out. On Mo(110) its bound state already has a bond far longer than in the gas, and so is partly reacted. On GaN the precursor is taken up by reacting (Mo(CO)₆ → Mo(CO)₅* + CO), at about 10^-10 s⁻¹. Its calculated uptake is at least tenfold faster on Mo(110) by all 3 methods."}, "run_times": {"about": "Measured hours of all the calculations that this pair draws on, most of which other records share. A card is a GPU.", "programs": ["dft", "dft", "PET-MAD-S 1.6.0", "dft-python", "simple-dftd3 1.7"], "r²SCAN+rVV10": {"core_hours": 358.8}, "rev-vdW-DF2": {"core_hours": 25.03}, "optB88-vdW": {"core_hours": 26.1}, "HSE06-D3(BJ)": {"core_hours": 79.35}, "ωB97M-V": {"core_hours": 214.32, "card_hours": 0.01}, "searches, and other runs": {"core_hours": 134.23, "card_hours": 0.07}}}